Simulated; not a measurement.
{"formula": "Sc2HfPt3Ge3", "space_group": "Amm2", "property": "plasma frequency and Fermi velocity", "method": {"name": "r²SCAN", "program": "The DFT code and BoltzTraP2 26.3.1", "known_error": "In our tests on 28 metals, its plasma frequencies missed the measured ones by 13% in the median and were mostly too high, most of all in the magnets Fe and FeSn, at 1.7 and 2.6 times the measured."}, "notes": ["BoltzTraP2 interpolated the bands from 1576 irreducible k-points. The sums over the Fermi surface are at 300 K, without spin–orbit coupling. The plasma frequency is Drude's, unscreened. All electrons are taken to have one mean free path λ, which isn't calculated. Correlations that make electrons heavier are left out."], "structure": {"cell": {"a": 3.989, "b": 11.494, "c": 6.659}, "sites": [["Sc", "4d", 0, 0.2116, 0], ["Hf", "2a", 0, 0, 0.3631], ["Pt", "2b", 0.5, 0, 0.04], ["Pt", "4e", 0.5, 0.1278, 0.662], ["Ge", "2a", 0, 0, 0.7843], ["Ge", "4e", 0.5, 0.1663, 0.2895]], "relaxed_in": "r²SCAN", "starting_structure": "a calculated one from the Open Quantum Materials Database"}, "values": {"plasma_frequency_eV": 2.91, "rms_fermi_velocity_1e5_m_per_s": 2.95, "resistivity_times_mean_free_path_1e-16_ohm_m2": 19.0, "lowest_plasma_frequency_eV": 2.05, "highest_plasma_frequency_eV": 3.42, "resistivity_times_mean_free_path_along_best_axis_1e-16_ohm_m2": 15.2, "resistivity_times_mean_free_path_along_worst_axis_1e-16_ohm_m2": 31.7}, "ground_state": {"method": "r²SCAN", "program": "dft", "energy_above_hull_meV_per_atom": 85, "magnetic_order": "none"}, "notes_on_the_results": {"notes": ["The plasma frequency is 3.42 eV along a, 3.10 along c and 2.05 along b, with a root mean square of 2.91. On their own k-mesh, these sums have 0.63 states per eV and atom at the Fermi level.", "The resistivity times λ is 15.2 × 10⁻¹⁶ Ω m² along c, 16.5 along a and 31.7 along b, with a harmonic mean of 19.0."]}, "run_times": {"this_property": ["r²SCAN single point with band energies (9 atoms, 300 k-points, bands at 92 k-points): 27 s on 4 vCPUs (Intel Xeon).", "r²SCAN single point with band energies, 6 runs (9 atoms, 300 k-points): from 19 s (bands at 235 k-points) to 72 s (bands at 1,576 k-points) on 16 vCPUs (Intel Xeon), summing to 3.5 min.", "BoltzTraP2, band interpolation and Boltzmann transport, 4 runs (9 atoms, 5 bands): from 4 s (92 irreducible k-points) to 13 s (1,576 irreducible k-points) on 4 vCPUs (Intel Xeon), summing to 28 s.", "Together these used 59 vCPU-minutes."]}}